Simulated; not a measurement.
{"title": "H₂O breaking the last Si–Si back bond of (*Si)SiH₃, on Si(111), with one H on each top Si atom", "sort": "cleavage of the last back bond", "process": "chemical etching, by neutral molecules or atoms in a vacuum, with no ions, light or solvent", "equation": "(*Si)SiH₃ + H₂O(g) → *SiH + SiH₃(OH)(g)", "notation": "A star marks an atom that is bound to the rest of the solid, a dot a dangling bond, and (g) one molecule or atom in the gas.", "surface": "Si(111), with one H on each top Si atom. In place of one H, a further Si atom with H, H and H was bound to the surface.", "molecules": ["H₂O, water"], "series": [{"series": "A molecule breaks one of a surface atom's bonds (the proton's relay: none; the surface: Si(111), with one H on each top Si atom; the site: 1; the bond: to *Si (a back bond); the atom's end groups: H₃; the atom's bonds to the solid: 1; the added atom: Si)", "what_changes": "the etchant", "here": "H₂O"}, {"series": "A molecule breaks one of a surface atom's bonds (the etchant: H₂O; the proton's relay: none; the surface: Si(111), with one H on each top Si atom; the site: 1; the bond: to *Si (a back bond); the atom's bonds to the solid: 1; the added atom: Si)", "what_changes": "the atom's end groups", "here": "H₃"}], "method": {"slab": "The slab was cut from the bulk crystal, with 3 bilayers and an H-capped back. The lowest bilayer and its H are held. For this record DFT relaxed all but the 27 held atoms of the slab's 75 (Si₅₅H₂₀), in a periodic cell of 11.53 by 11.53 Å at 120° (1.15 nm²) that is 27.5 Å high.", "dft": "Plane-wave PAW DFT, with a cutoff of 540 eV (around which the plane waves fade out), a 2×2 mesh of k-points shifted from Γ by 0.5 and 0.5 of a step, Gaussian smearing of 0.01 eV and a dipole correction. Each gas is one molecule in a box, at the same cutoff. Structures were converged on r²SCAN+rVV10's own forces, to 0.03 eV/Å unless a doubt says otherwise, by our optimiser, in which a learned potential only chooses the next point. Each energy is then a single point with a search for lower electronic states, magnetic ones included. The values in HSE06-D3(BJ), rev-vdW-DF2, RPBE and ωB97M-V are such single points on r²SCAN+rVV10's structures, and not those methods' own minima or saddles. RPBE has no dispersion term, so can put a state that dispersion binds, as it does a large adsorbed molecule, far too high.", "search": "Paths were searched with the potential PET-MAD (PET-MAD-S 1.6, learned from r²SCAN without spin), with D3(BJ) added. From 1 choice of reacting atoms it relaxed 112 poses with the bonds half made, tried to climb from 16 of them to saddles, and drove the bonds from 10 other starts, and found 25 paths, repeats included. 5 of the lowest paths were then tried in DFT. The record gives one that runs downhill from the gas if there is one, and otherwise the lowest, preferring those without side reactions. Each saddle has a negative curvature in DFT, and was followed down on both sides. A lower path, or another reaction altogether, may exist. Any barrier between the gas and the path's start wasn't searched for in DFT. Beside those counts, a second search from 40 new starts, with another learned potential, offered DFT two further paths. The path that is given came from it. The lowest product was also sought by a second search, from new starts.", "clusters": "A value “on a cluster” is the slab's in ωB97M-V, plus the named method's less ωB97M-V's on H14OSi5, which is cut from each structure around the reacting atoms, with H on its 9 cut bonds. A gas is its own cluster. Those runs are the DFT code's, all-electron and scalar-relativistic, with the functionals in x2c-TZVPPall with added diffuse functions, and with no counterpoise correction. CCSD(T) is on restricted Hartree–Fock orbitals, with a frozen core and frozen natural orbitals, in x2c-TZVPPall, and MP2 adds the step to x2c-QZVPPall with diffuse functions, without extrapolating. Whatever the cluster leaves out, such as most of a molecule's binding by dispersion, stays the hybrid's. As a test of the cut, the change from r²SCAN+rVV10 to ωB97M-V in the barrier differs by 0.01 eV between cluster and slab, or 1% of that value.", "zero_point_terms": "They are harmonic, from the vibrations of 11 atoms at and around the reacting bonds, with all the others held.", "warnings": "The optimiser's points go through the program's interface for dynamics, which can warn of a trajectory's energy whenever the search jumps to an unrelated structure. A real change of electronic state at a given structure shows against its single point, and is then listed as a doubt."}, "known_errors": ["Where 17 saddles from the same search were set against experiments, mostly for small molecules on silicon and metals, r²SCAN+rVV10's energy from the gas was off by 0.38 eV on average (70% of their mean size), and too low in 16. Against seven measured activation energies of eliminations from silanes, halodisilanes and germanes in the gas, r²SCAN+rVV10 with zero-point terms was off by 0.18 eV on average (8%), and missed our mark on the changes between like reactions (0.28 eV off, or about 100% of their mean size). On those molecules ωB97M-V (7%) and CCSD(T) (5%) met our marks. The highest step of one atom's removal didn't predict the measured activation energies of eight whole etches of Si and SiO₂, and missed our mark. Three of those, all by halogens or their atoms, had a stage for which no path to a stable product was found, and the other five were off by 0.8 eV on average (about 80%).", "In a random 44 steps with a whole barrier, a harder search from another seed moved that by a mean 0.04 eV (3%), and lowered no highest saddle by over 0.05 eV, but in two it found only a barrier 0.3 or 0.5 eV (5 or 48%) higher. Of eight with a partial or stray path, it lowered one by 1.05 eV (75% of those barriers' mean). Of 11 with no barrier, it gave a saddle in one. ", "Energies are electronic ones, extrapolated to no smearing, with no zero-point, thermal or entropy terms and no spin–orbit coupling. They hold for this slab and coverage, and the slab's size wasn't varied for this case."], "reacting_bonds": {"mechanism_searched": "The reacting Si atom gains OH, and the Si atom from which it parts gains H.", "site_and_mechanism": "directly", "bonds_to_form": ["Si72–O76", "Si46–H77"], "bonds_to_break": ["O76–H77", "Si72–Si46"]}, "outcome": "One saddle was found on the path.", "values": [{"quantity": "barrier", "definition": "The energy of the saddle less that of the path's start.", "eV": {"r²SCAN+rVV10": 1.39, "CCSD(T) on a cluster": 1.62, "HSE06-D3(BJ)": 1.44, "rev-vdW-DF2": 1.36, "RPBE": 1.52, "ωB97M-V": 1.51}, "agreement": "The slab's 4 methods with dispersion span 0.15 eV, or 11% of r²SCAN+rVV10's value.", "zero_point_term_to_add_eV": {"r²SCAN+rVV10": 0.0}}, {"quantity": "saddle's energy from the gas", "definition": "The energy of the saddle less that of the reactants apart. It's negative where the saddle lies below the gas's level.", "eV": {"r²SCAN+rVV10": 1.26, "CCSD(T) on a cluster": 1.49, "HSE06-D3(BJ)": 1.3, "rev-vdW-DF2": 1.24, "RPBE": 1.58, "ωB97M-V": 1.38}, "agreement": "The slab's 4 methods with dispersion agree on the sign, and span 0.14 eV, or 11% of r²SCAN+rVV10's value. RPBE, without dispersion, has the same sign as r²SCAN+rVV10.", "zero_point_term_to_add_eV": {"r²SCAN+rVV10": 0.04}}, {"quantity": "reverse barrier", "definition": "The energy of the saddle less that of the path's end.", "eV": {"r²SCAN+rVV10": 1.95, "CCSD(T) on a cluster": 2.19, "HSE06-D3(BJ)": 1.82, "rev-vdW-DF2": 1.84, "RPBE": 1.98, "ωB97M-V": 2.12}, "agreement": "The slab's 4 methods with dispersion span 0.30 eV, or 15% of r²SCAN+rVV10's value.", "zero_point_term_to_add_eV": {"r²SCAN+rVV10": 0.02}}, {"quantity": "largest rise", "definition": "Each method's own largest rise from one state to a later one, between the reactants and the products, among the states that it calculated. In r²SCAN+rVV10 it's from the path's start to the saddle.", "eV": {"r²SCAN+rVV10": 1.39, "CCSD(T) on a cluster": 1.62, "HSE06-D3(BJ)": 1.44, "rev-vdW-DF2": 1.36, "RPBE": 1.58, "ωB97M-V": 1.51}, "agreement": "The slab's 4 methods with dispersion span 0.15 eV, or 11% of r²SCAN+rVV10's value.", "zero_point_term_to_add_eV": {"r²SCAN+rVV10": 0.0}}, {"quantity": "adsorption energy", "definition": "The energy of the path's start less that of the reactants apart. It's negative where the gas binds, before it reacts. Only places near the reacting sites were searched.", "eV": {"r²SCAN+rVV10": -0.13, "CCSD(T) on a cluster": -0.13, "HSE06-D3(BJ)": -0.14, "rev-vdW-DF2": -0.12, "RPBE": 0.06, "ωB97M-V": -0.13}, "agreement": "The slab's 4 methods with dispersion agree on the sign, and span 0.02 eV, or 15% of r²SCAN+rVV10's value. RPBE, without dispersion, has the opposite sign to r²SCAN+rVV10.", "zero_point_term_to_add_eV": {"r²SCAN+rVV10": 0.03}}, {"quantity": "reaction energy", "definition": "The energy of the products apart less that of the reactants apart. It's negative where the step releases energy. The surface after was relaxed from this path's end, and may not be in its lowest form.", "eV": {"r²SCAN+rVV10": -0.5, "CCSD(T) on a cluster": -0.48, "HSE06-D3(BJ)": -0.25, "rev-vdW-DF2": -0.41, "RPBE": -0.55, "ωB97M-V": -0.51}, "agreement": "The slab's 4 methods with dispersion agree on the sign, and span 0.26 eV, or 52% of r²SCAN+rVV10's value. RPBE, without dispersion, has the same sign as r²SCAN+rVV10.", "zero_point_term_to_add_eV": {"r²SCAN+rVV10": -0.01}}, {"quantity": "reaction energy before anything leaves", "definition": "The energy of the path's end less that of the reactants apart.", "eV": {"r²SCAN+rVV10": -0.68, "CCSD(T) on a cluster": -0.7, "HSE06-D3(BJ)": -0.51, "rev-vdW-DF2": -0.6, "RPBE": -0.4, "ωB97M-V": -0.74}, "agreement": "The slab's 4 methods with dispersion agree on the sign, and span 0.23 eV, or 34% of r²SCAN+rVV10's value. RPBE, without dispersion, has the same sign as r²SCAN+rVV10.", "zero_point_term_to_add_eV": {"r²SCAN+rVV10": 0.02}}, {"quantity": "desorption energy of what leaves", "definition": "The energy of the products apart less that of the path's end. It includes the surface's relaxation afterwards, and no barrier to it was searched for.", "eV": {"r²SCAN+rVV10": 0.19, "CCSD(T) on a cluster": 0.22, "HSE06-D3(BJ)": 0.26, "rev-vdW-DF2": 0.19, "RPBE": -0.14, "ωB97M-V": 0.23}, "agreement": "The slab's 4 methods with dispersion agree on the sign, and span 0.07 eV, or 37% of r²SCAN+rVV10's value. RPBE, without dispersion, has the opposite sign to r²SCAN+rVV10.", "zero_point_term_to_add_eV": {"r²SCAN+rVV10": -0.02}}], "rate_constants": {"about": "log₁₀ of rates in s⁻¹ over one saddle at one site, by harmonic transition-state theory. Each takes its method's energies, and r²SCAN+rVV10's quantum vibrations of the atoms that the zero-point terms cover, with those under 50 cm⁻¹ raised to that. The spread is that of the methods with dispersion. It isn't the whole error, since tunnelling, other paths, anharmonic motion and the other atoms' entropy are left out. None is given where a barrier is too low for the theory, or from a molecule that the method binds by under 3kT. They haven't been checked against measurements, and aren't rates of growth or etching.", "tables": [{"of": "From the gas over the saddle. It's for a free site and an ideal gas at 1 Torr, and holds while adsorbed molecules mostly desorb again. None is given where they would mostly fill the site.", "rates": [{"celsius": 25, "log10_per_second": {"r²SCAN+rVV10": -19.3, "CCSD(T) on a cluster": -23.2, "HSE06-D3(BJ)": -20.0, "rev-vdW-DF2": -19.0, "RPBE": -24.6, "ωB97M-V": -21.2}, "spread_in_decades": 4.2}, {"celsius": 250, "log10_per_second": {"r²SCAN+rVV10": -10.0, "CCSD(T) on a cluster": -12.3, "HSE06-D3(BJ)": -10.4, "rev-vdW-DF2": -9.9, "RPBE": -13.1, "ωB97M-V": -11.2}, "spread_in_decades": 2.4}, {"celsius": 600, "log10_per_second": {"r²SCAN+rVV10": -5.0, "CCSD(T) on a cluster": -6.3, "HSE06-D3(BJ)": -5.3, "rev-vdW-DF2": -4.9, "RPBE": -6.8, "ωB97M-V": -5.7}, "spread_in_decades": 1.4}]}, {"of": "From the path's start over the saddle. The molecule can desorb instead, so this doesn't rank gases by how readily they react.", "rates": [{"celsius": 25, "log10_per_second": {"r²SCAN+rVV10": -12.7, "CCSD(T) on a cluster": -16.5, "HSE06-D3(BJ)": -13.4, "rev-vdW-DF2": -12.1, "RPBE": null, "ωB97M-V": -14.6}, "spread_in_decades": 4.4}]}, {"of": "Backwards from the path's end over the saddle. The molecule can desorb instead, so this doesn't rank gases by how readily they react.", "rates": [{"celsius": 25, "log10_per_second": {"r²SCAN+rVV10": -21.6, "CCSD(T) on a cluster": -25.8, "HSE06-D3(BJ)": -19.4, "rev-vdW-DF2": -19.9, "RPBE": null, "ωB97M-V": -24.5}, "spread_in_decades": 6.4}, {"celsius": 250, "log10_per_second": {"r²SCAN+rVV10": -7.4, "CCSD(T) on a cluster": -9.8, "HSE06-D3(BJ)": -6.1, "rev-vdW-DF2": -6.4, "RPBE": null, "ωB97M-V": -9.0}, "spread_in_decades": 3.7}, {"celsius": 600, "log10_per_second": {"r²SCAN+rVV10": null, "CCSD(T) on a cluster": null, "HSE06-D3(BJ)": 0.9, "rev-vdW-DF2": null, "RPBE": null, "ωB97M-V": null}}]}]}, "notes": ["A separate search over sites and conformers found no product of this equation alone that lies more than 0.05 eV below this path's.", "HSE06-D3(BJ)'s values are less sure, since the program warned of the saddle (dispersion reference change)."], "states": {"about": "All of these are r²SCAN+rVV10's, unless a key names another method. An atom's number is its place in the cell, and a bonded neighbour is any atom within about 1.3 times the sum of the covalent radii, which at a saddle can be a mere contact. Energies count from the surface before the step, with any arriving gas far away. An imaginary wavenumber is from DFT's curvature along a direction that the optimiser's model gave, so its size is a lower limit. Stiff vibrations are the harmonic ones above 1300 cm⁻¹, of the atoms around the reacting bonds alone. Bader's charges are left out where their basins were doubtful, and on a slab with covalent bonds between like atoms, where their signs can mislead. Löwdin's are on another scale, and are too positive by the electrons that their orbitals miss, as their mean shows. A slab's gap and edges are those of the whole thin slab at its k-points, surface states and underside included, so they aren't the material's own. Those points omit Γ, so they can overstate even the slab's gap, and serve only to compare states. Where a molecule has no bound empty level, its LUMO is a state of its box. The dipole is the whole cell's, and is positive where its positive end is on top.", "in_order": [{"state": "the surface before the step", "is": "a minimum", "lengths_Å": {"Si72–Si46": 2.34}, "stiff_vibrations_per_cm": [2201, 2212, 2215], "bonded_neighbours_Å": {"Si46": "Si72 2.34, Si37 2.35, Si45 2.35, Si43 2.35", "Si72": "H73 1.49, H74 1.49, H75 1.49, Si46 2.34"}, "loewdin_charges_e": {"Si46": 0.01, "Si72": 0.4, "mean of all atoms": 0.04}, "gap_eV": {"r²SCAN+rVV10": 1.42, "HSE06-D3(BJ)": 1.85}, "band_edges_from_the_vacuum_eV": {"r²SCAN+rVV10": {"highest_filled": -5.04, "lowest_empty": -3.62}, "HSE06-D3(BJ)": {"highest_filled": -5.28, "lowest_empty": -3.43}}, "dipole_e_Å": 0.0}, {"state": "the arriving gas", "is": "a molecule of H₂O", "lengths_Å": {"O76–H77": 0.96}, "stiff_vibrations_per_cm": [1642, 3811, 3913], "bonded_neighbours_Å": {"O76": "H77 0.96, H78 0.96", "H77": "O76 0.96"}, "loewdin_charges_e": {"O76": -0.73, "H77": 0.43, "mean of all atoms": 0.04}, "homo_lumo_gap_eV": {"r²SCAN+rVV10": 7.22, "HSE06-D3(BJ)": 7.97}}, {"state": "the path's start", "is": "a minimum", "energy_eV": -0.13, "lengths_Å": {"Si72–O76": 4.55, "Si46–H77": 4.99, "O76–H77": 0.96, "Si72–Si46": 2.34}, "stiff_vibrations_per_cm": [1635, 2198, 2209, 2217, 3774, 3879], "bonded_neighbours_Å": {"Si46": "Si72 2.34, Si45 2.35, Si37 2.35, Si43 2.35", "Si72": "H75 1.49, H73 1.49, H74 1.49, Si46 2.34", "O76": "H78 0.96, H77 0.96", "H77": "O76 0.96"}, "loewdin_charges_e": {"Si46": 0.01, "Si72": 0.4, "O76": -0.72, "H77": 0.41, "mean of all atoms": 0.04}, "gap_eV": {"r²SCAN+rVV10": 1.42, "HSE06-D3(BJ)": 1.85}, "dipole_e_Å": -0.07}, {"state": "the saddle", "is": "a saddle", "energy_eV": 1.26, "lengths_Å": {"Si72–O76": 1.82, "Si46–H77": 2.14, "O76–H77": 1.04, "Si72–Si46": 2.94}, "angles_deg": {"H77–O76–Si72": 99, "Si46–Si72–O76": 74, "O76–H77–Si46": 138, "Si72–Si46–H77": 49}, "imaginary_wavenumber_per_cm": 294, "stiff_vibrations_per_cm": [2140, 2240, 2278, 2516, 3622], "bonded_neighbours_Å": {"Si46": "Si37 2.35, Si43 2.35, Si45 2.36", "Si72": "H73 1.47, H75 1.47, H74 1.50, O76 1.82", "O76": "H78 0.97, H77 1.04, Si72 1.82", "H77": "O76 1.04"}, "loewdin_charges_e": {"Si46": -0.22, "Si72": 0.78, "O76": -0.6, "H77": 0.36, "mean of all atoms": 0.04}, "gap_eV": {"r²SCAN+rVV10": 1.42, "HSE06-D3(BJ)": 1.84}, "dipole_e_Å": 0.46}, {"state": "the path's end", "is": "a minimum", "energy_eV": -0.68, "lengths_Å": {"Si72–O76": 1.65, "Si46–H77": 1.49, "O76–H77": 2.87, "Si72–Si46": 4.28}, "stiff_vibrations_per_cm": [2169, 2205, 2209, 2255, 3856], "bonded_neighbours_Å": {"Si46": "H77 1.49, Si43 2.34, Si45 2.35, Si37 2.35", "Si72": "H73 1.48, H74 1.49, H75 1.49, O76 1.65", "O76": "H78 0.96, Si72 1.65", "H77": "Si46 1.49"}, "loewdin_charges_e": {"Si46": 0.16, "Si72": 0.98, "O76": -0.77, "H77": -0.05, "mean of all atoms": 0.04}, "gap_eV": {"r²SCAN+rVV10": 1.42, "HSE06-D3(BJ)": 1.85}, "dipole_e_Å": -0.05}, {"state": "the surface after the step", "is": "a minimum", "lengths_Å": {"Si46–H77": 1.5}, "stiff_vibrations_per_cm": [2146], "bonded_neighbours_Å": {"Si46": "H77 1.50, Si37 2.35, Si45 2.35, Si43 2.35", "H77": "Si46 1.50"}, "loewdin_charges_e": {"Si46": 0.15, "H77": -0.05, "mean of all atoms": 0.04}, "gap_eV": {"r²SCAN+rVV10": 1.42, "HSE06-D3(BJ)": 1.85}, "band_edges_from_the_vacuum_eV": {"r²SCAN+rVV10": {"highest_filled": -5.04, "lowest_empty": -3.62}, "HSE06-D3(BJ)": {"highest_filled": -5.27, "lowest_empty": -3.43}}, "dipole_e_Å": 0.0}, {"state": "the leaving gas", "is": "a molecule of SiH₄O", "lengths_Å": {"Si72–O76": 1.65}, "stiff_vibrations_per_cm": [2204, 2213, 2258, 3887], "bonded_neighbours_Å": {"Si72": "H73 1.48, H75 1.49, H74 1.49, O76 1.65", "O76": "H78 0.96, Si72 1.65"}, "loewdin_charges_e": {"Si72": 1.01, "O76": -0.78, "mean of all atoms": 0.05}, "homo_lumo_gap_eV": {"r²SCAN+rVV10": 6.99, "HSE06-D3(BJ)": 7.56}}]}, "structures": {"about": "Positions in Å of the reacting groups and the atoms that hold them, with the vacuum along +z. The minima and saddles are r²SCAN+rVV10's. The slab is periodic in its plane, so two bonded atoms may be printed a cell apart.", "the path's start": "Si37 5.77 5.55 13.77; Si43 1.92 5.55 13.76; Si45 3.85 2.22 13.76; Si46 3.84 4.44 14.54; Si72 3.81 4.36 16.87; H73 3.69 5.72 17.46; H74 2.65 3.55 17.32; H75 5.05 3.72 17.39; O76 -0.07 2.19 17.82; H77 0.64 1.80 17.30; H78 0.32 2.99 18.17", "the saddle": "Si37 5.74 5.53 13.79; Si43 1.96 5.53 13.79; Si45 3.84 2.28 13.74; Si46 3.85 4.45 14.67; Si72 4.27 4.98 17.53; H73 3.19 5.96 17.37; H74 4.45 4.80 19.01; H75 5.61 5.35 17.03; O76 3.75 3.24 17.40; H77 3.75 3.15 16.37; H78 4.25 2.54 17.88", "the path's end": "Si37 5.76 5.55 13.79; Si43 1.92 5.55 13.76; Si45 3.85 2.22 13.78; Si46 3.83 4.44 14.54; Si72 5.56 4.61 18.46; H73 4.16 4.63 18.93; H74 6.49 4.73 19.61; H75 5.80 5.76 17.55; O76 5.74 3.17 17.68; H77 3.78 4.45 16.03; H78 6.61 2.98 17.31"}, "run_times": ["relaxations with the learned potential PET-MAD and D3(BJ) (75 atoms): 42 s on 8 vCPUs (AMD EPYC).", "r²SCAN+rVV10 relaxation, with the learned potential PET-MAD choosing the steps, 10 runs (72 to 78 atoms): 27 to 133 s each on 16 vCPUs (AMD EPYC, Intel Xeon).", "r²SCAN+rVV10 single point, with a search for lower electronic states, 13 runs (72 to 78 atoms): 50 to 205 s each on 16 vCPUs (AMD EPYC, Intel Xeon).", "search for the step's paths with the learned potential PET-MAD and D3(BJ) (78 atoms): 1,641 s on 16 vCPUs (Intel Xeon).", "starts for a second search with the learned potential PET-MAD and D3(BJ) (78 atoms): 155 s on 8 vCPUs (Intel Xeon).", "searches for saddles and their ends with a learned potential, and not DFT (78 atoms): 73 s on one shared H100.", "single points on a second search's paths with the learned potential PET-MAD and D3(BJ) (78 atoms): 82 s on 4 vCPUs (Intel Xeon).", "r²SCAN+rVV10 relaxation of a molecule in the DFT code, with the learned potential PET-MAD choosing the steps, 3 runs (3 to 6 atoms): 9 to 53 s each on 8 vCPUs (AMD EPYC, Intel Xeon).", "r²SCAN+rVV10 single point of a molecule in the DFT code, with a search for lower electronic states, 3 runs (3 to 6 atoms): 13 to 40 s each on 8 vCPUs (AMD EPYC, Intel Xeon).", "r²SCAN+rVV10 search for saddles and their ends in the DFT code, with the learned potential PET-MAD choosing the steps (78 atoms): 729 s on 16 vCPUs (AMD EPYC).", "search for the lowest product with the learned potential PET-MAD and D3(BJ) (78 atoms): 77 s on 16 vCPUs (Intel Xeon).", "first guesses at the step's saddles with the learned potential PET-MAD and D3(BJ) (78 atoms): 331 s on 16 vCPUs (AMD EPYC).", "relaxations with a learned potential, and not DFT (72 atoms): 9 s on one shared H100.", "checks of the proposed structures with the learned potential PET-MAD and D3(BJ) (78 atoms): 36 s on 8 vCPUs (AMD EPYC).", "rev-vdW-DF2 single point of a molecule in the DFT code, with a search for lower electronic states, 2 runs (3 to 6 atoms): 9 to 20 s each on 8 vCPUs (AMD EPYC).", "RPBE single point of a molecule in the DFT code, with a search for lower electronic states, 2 runs (3 to 6 atoms): 6 to 11 s each on 8 vCPUs (AMD EPYC).", "HSE06-D3(BJ) single point of a molecule in the DFT code, with a search for lower electronic states, 2 runs (3 to 6 atoms): 11 to 27 s each on 8 vCPUs (AMD EPYC, Intel Xeon).", "ωB97M-V single point of a molecule in the DFT code, with a search for lower electronic states, 2 runs (3 to 6 atoms): 30 to 111 s each on 8 vCPUs (AMD EPYC, Intel Xeon).", "rev-vdW-DF2 single point, with a search for lower electronic states (75 atoms): 35 s on 16 vCPUs (AMD EPYC).", "RPBE single point, with a search for lower electronic states (75 atoms): 45 s on 16 vCPUs (Intel Xeon).", "HSE06-D3(BJ) single point, with a search for lower electronic states (75 atoms): 12 s on one H200.", "ωB97M-V single point, with a search for lower electronic states (75 atoms): 36 s on one H200.", "rev-vdW-DF2 single points on 4 structures in the DFT code, with a search for lower electronic states (78 atoms): 247 s on 16 vCPUs (AMD EPYC).", "RPBE single points on 4 structures in the DFT code, with a search for lower electronic states (78 atoms): 167 s on 16 vCPUs (Intel Xeon).", "HSE06-D3(BJ) single points on 4 structures in the DFT code, with a search for lower electronic states (78 atoms): 49 s on one H200.", "ωB97M-V single points on 4 structures in the DFT code, with a search for lower electronic states (78 atoms): 141 s on one H200.", "r²SCAN+rVV10 force constants by finite differences in the DFT code, 5 runs (72 to 78 atoms): 287 to 920 s each on 16 vCPUs (AMD EPYC, Intel Xeon).", "r²SCAN+rVV10 force constants by finite differences in the DFT code, 2 runs (3 to 6 atoms): 32 to 163 s each on 8 vCPUs (AMD EPYC, Intel Xeon).", "single points of a molecule or a capped cluster in HSE06-D3(BJ), ωB97M-V, r²SCAN+rVV10, in a triple-zeta basis, in the DFT code, 7 runs (3 to 20 atoms): 2 to 11 s each on 8 vCPUs (AMD EPYC, Intel Xeon).", "CCSD(T) of a molecule or a capped cluster in a triple-zeta basis, with MP2 in a quadruple-zeta one, in the DFT code, 4 runs (3 to 17 atoms): 3 to 81 s each on 8 vCPUs (AMD EPYC, Intel Xeon).", "CCSD(T) of a molecule or a capped cluster in a triple-zeta basis, with MP2 in a quadruple-zeta one, in the DFT code, 3 runs (20 atoms): 67 to 69 s each on 16 vCPUs (AMD EPYC, Intel Xeon)."]}